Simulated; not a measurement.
{"property": "XPS core-level shifts at a defect", "host": "wurtzite AlN", "formula": "AlN", "space_group": "P6_3mc", "defect": "As on a site of Al", "symbol": "As_Al(0)", "charge": 0, "series": ["Core-level shifts of As in wurtzite AlN", "Core-level shifts of the host's atoms around a guest on a site of Al in wurtzite AlN"], "method": "Every value is calculated by DFT, and not measured, in the plane-wave PAW program VASP 6.6.1. The cell has 160 sites, on a lattice from r²SCAN in our DFT code, with one mean-value k-point, a cutoff of 410 eV and the PAW files Al_GW, As_GW and N. The start is the lowest state of this charge in an earlier search of many sites, shapes and spins, in r²SCAN and HSE06. Its relaxation is in the meta-GGA r²SCAN, as a closed shell. That state's bonds, charges and core levels are used to choose at most three atoms, within 5.5 Å of the defect. On that structure, r²SCAN, the screened hybrid HSE06 and the GGA PBEsol give each one's binding energy as the difference of two total energies (ΔSCF), without and with a whole core hole. Its electron leaves the cell, the valence electrons relax, and the atoms and the other core electrons are held. The hole has no spin, and there is no spin–orbit coupling. Such an energy holds a constant of the PAW file, so only its shift is given, from a reference in the same supercell. Our own code aligns each cell with the perfect one by its far atoms' core levels, and takes out the potential of a charged defect's images, as Kumagai and Oba's point charges (Phys. Rev. B 89, 195205) in the crystal's calculated static permittivity. Bader charges are from critic2, with the smooth valence density summed in the whole density's basins, so they can differ from all-electron ones. The warm-ups start from neutral atoms' density, which in a charged cell draws a harmless warning from VASP's mixer (BRMIX).", "definitions": "A positive shift is to a higher binding energy. It's that between two peaks of one sample, with one Fermi level, in the limit of few defects. A defect that moves the Fermi level also moves all the peaks together, which isn't counted. A charged defect's own potential is counted, with no screening by free carriers or by a nearby defect of the other sign. The initial-state part is from the Kohn–Sham core level in the ground state, and the screening part is the rest, which is negative where the electrons screen the hole better than at the reference. The final state is the one that an SCF with a closed shell reached, and there are no satellites, widths or intensities. Few atoms lie beside a dilute defect, so a shift doesn't show that its peak could be seen. A small v is a vacancy.", "lab_check": "This method missed its lab check, whose mark was a mean miss of 25%. On 36 shifts of a host's atom with one or two known bonds changed, r²SCAN's mean miss was 0.63 eV, or 56% of the measured shifts' mean size (59% in HSE06 and 52% in PBEsol). Of the 34 that were measured at 0.3 eV or more, it gave 33 the right sign and 1 almost no shift, but it gave the smaller shift of Si–H in silicon the wrong sign. All are lines of O, C, Si, Ge or As, so no metal's line was checked, and none was measured at a lone defect in a bulk crystal. They are of the same bond at a surface, at an interface or in a film, where its strain, screening and charge differ. Our shift was too large in 13 of the 14 where our defect was charged (mostly O–H), and too small in 15 of the 22 where it was neutral. On 6 shifts between two forms of a guest, mostly in heavily doped or implanted samples, r²SCAN's mean miss was 2.55 eV (89%), with every sign right. Most of that miss is from two shifts in SiO₂ between forms of opposite charge, which it made about 2.5 times too large.", "known_error": "In our tests in r²SCAN, a cell about twice as large moved 35 shifts at 16 charged defects by a mean 0.02 eV (1.5% of their mean size) and at most 0.08, and 12 shifts at 6 neutral ones by a mean 0.04 eV (6%) and at most 0.15, at a deep defect in silicon. A cutoff of 600 eV with harder PAW files for the light elements moved 20 shifts by a mean 0.01 eV (0.7%). Like atoms' core levels in the perfect cells differ by up to 0.04 eV, and mostly by under 0.01, so a shift of under 0.1 eV means little. Searching 47 defects again, with three times the random moves, found a state that was over 0.1 eV lower at 5 of their 154 stable charges (3%), all in oxides.", "notes": ["This PAW file for As freezes the shallow 3d shell that holds the hole, which can put its shifts off, above all beside O or F. ", "In our tests on a few gas molecules, the frozen core of this PAW file for Al put two Al 2p shifts a mean 0.15 eV (12%) off all-electron ΔSCF's in PySCF."], "lines": [{"line": "As 3d", "atom": "As1", "which": "the defect's own As", "neighbours_in_r²SCAN": "3 N at 1.93 to 1.94 Å", "Bader_charge_in_r²SCAN_e": 1.26, "against": "the line of As_Al(+2) in the same crystal", "shift_eV": {"r²SCAN": -2.63, "HSE06": -2.55, "PBEsol": -2.48}, "agreement_between_methods": "The three methods agree on the sign. They span 0.15 eV, or 6% of their mean size.", "parts_in_r²SCAN_eV": {"initial_state": -2.83, "screening": 0.2}, "alignment_and_images_included_in_r²SCAN_eV": -0.8, "reference_sites_in_r²SCAN": [{"neighbours": "4 N at 1.82 to 1.83 Å", "Bader_charge_e": 2.11}]}, {"line": "N 1s", "atom": "N4", "which": "the N whose bonds the defect changes most, or one of several such, which is on or near a site of its own, 1.9 Å from the nearest part of the defect", "neighbours_in_r²SCAN": "3 Al at 1.90 to 1.93 Å and 1 As at 1.94 Å", "Bader_charge_in_r²SCAN_e": -2.06, "against": "the line of N in the perfect crystal", "shift_eV": {"r²SCAN": 0.52, "HSE06": 0.55, "PBEsol": 0.47}, "agreement_between_methods": "The three methods agree on the sign. They span 0.08 eV, or 16% of their mean size.", "parts_in_r²SCAN_eV": {"initial_state": 0.99, "screening": -0.47}, "alignment_and_images_included_in_r²SCAN_eV": 0.05, "reference_sites_in_r²SCAN": [{"neighbours": "4 Al at 1.89 to 1.90 Å", "Bader_charge_e": -2.4}]}, {"line": "Al 2p", "atom": "Al17", "which": "the Al whose bonds the defect changes most, or one of several such, which is on or near a site of its own, 4.7 Å from the nearest part of the defect", "neighbours_in_r²SCAN": "5 N at 1.93 to 2.06 Å", "Bader_charge_in_r²SCAN_e": 2.42, "against": "the line of Al in the perfect crystal", "shift_eV": {"r²SCAN": -0.29, "HSE06": -0.3, "PBEsol": -0.28}, "agreement_between_methods": "The three methods agree on the sign. They span 0.02 eV, or 7% of their mean size.", "parts_in_r²SCAN_eV": {"initial_state": -0.19, "screening": -0.1}, "alignment_and_images_included_in_r²SCAN_eV": 0.05, "reference_sites_in_r²SCAN": [{"neighbours": "4 N at 1.89 to 1.90 Å", "Bader_charge_e": 2.4}]}], "structure_in_r²SCAN": {"shape": "One As lies on a 4-fold site of Al, with 3 N at 1.93 to 1.94 Å. Of the host's other atoms, these have drawn together: Al–N from 3.08 to 2.06 Å.", "largest_force_eV_per_Å": 0.03, "triplet_above_the_closed_shell_at_this_structure_and_k_point_eV": 2.79, "nearest_and_most_shifted_atoms": {"columns": "atom, x, y and z (Å from the defect's middle), Bader charge (e), and initial-state shift (eV; Al 2p, As 3d and N 1s) from its own site in the perfect crystal, or for one of the defect's own atoms from its reference", "rows": ["As1 0.000 0.000 0.000 +1.26 -2.83", "N2 1.549 0.898 -0.734 -2.06 +0.99", "N3 -0.001 -1.789 -0.738 -2.06 +0.98", "N4 -1.552 0.896 -0.731 -2.06 +0.99", "N5 -0.003 0.003 2.674 -2.34 -1.28", "Al6 1.557 -2.687 -0.037 +2.40 +0.30", "Al7 3.106 -0.003 -0.033 +2.40 +0.29", "Al8 -1.560 -2.686 -0.034 +2.40 +0.29", "Al9 1.544 2.697 -0.029 +2.40 +0.27", "Al10 -1.549 2.696 -0.027 +2.40 +0.27", "Al11 -3.111 -0.004 -0.032 +2.40 +0.29", "Al12 -0.002 -1.818 2.599 +2.40 -0.30", "Al13 1.575 0.914 2.602 +2.40 -0.31", "Al14 -1.581 0.915 2.604 +2.39 -0.31", "Al15 -1.554 0.898 -2.627 +2.40 +0.08", "Al16 1.551 0.899 -2.628 +2.40 +0.08", "Al17 -0.003 0.003 4.736 +2.42 -0.19", "N18 -0.002 -1.917 4.483 -2.39 -0.57", "N19 1.657 0.962 4.486 -2.39 -0.58", "N20 -1.663 0.964 4.487 -2.39 -0.58"]}, "references": {"As_Al(+2)": "One As lies on a 4-fold site of Al, with 4 N at 1.82 to 1.83 Å."}, "primitive_cell_Å": ["3.1071 0.0000 0.0000", "-1.5536 2.6908 0.0000", "0.0000 0.0000 4.9789"], "supercell_matrix": [[-4, 0, 0], [1, -2, 2], [2, 5, 0]], "nearest_image_Å": 12.4}, "run_times": ["r²SCAN relaxation in VASP, with core levels and a triplet's single point, 2 runs (160 atoms): 351 to 643 s each on 16 vCPUs (AMD EPYC, Intel Xeon).", "r²SCAN relaxation of the perfect cell in VASP, with core levels (160 atoms): 205 s on 16 vCPUs (AMD EPYC).", "r²SCAN single point in VASP, and its Bader charges in critic2, 3 runs (160 atoms): 245 to 260 s each on 16 vCPUs (AMD EPYC).", "r²SCAN single points without a core hole and with each, in VASP, from a semilocal warm-up, 4 runs (160 atoms): 252 to 598 s each on 16 vCPUs (AMD EPYC).", "HSE06 single point without a core hole, in VASP, from a semilocal warm-up, 3 runs (160 atoms): 532 to 627 s each on 16 vCPUs (AMD EPYC, Intel Xeon).", "HSE06 single point with a core hole, in VASP, from a semilocal warm-up, 6 runs (160 atoms): 383 to 890 s each on 16 vCPUs (AMD EPYC).", "PBEsol single points without a core hole and with each, in VASP, from a semilocal warm-up, 4 runs (160 atoms): 89 to 273 s each on 16 vCPUs (AMD EPYC, Intel Xeon).", "PBEsol single point without a core hole, in VASP, from a semilocal warm-up (160 atoms): 59 s on 16 vCPUs (Intel Xeon)."]}